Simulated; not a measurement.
{"formula": "HoMnO3", "space_group": "P6_3cm", "property": "relaxed structure and ground state", "method": {"name": "optB86b-vdW", "program": "VASP 6.6.1", "in_general": "The crystal is relaxed with density functional theory in VASP, a plane-wave PAW code, using optB86b-vdW, a nonlocal van der Waals functional, with spin. DFT starts from a learned potential's guess (PET-MAD or PET-OMat) where that lies near the starting structure, and from the starting structure too where the guess goes far. A few collinear magnetic orders are tried wherever a moment survives, and the relaxation keeps the starting symmetry unless such an order lowers it. All this is at 0 K, for perfectly ordered crystals, without zero-point energy, spin–orbit coupling or a Hubbard U. VASP gives the energies, forces and stresses, and our own optimiser moves the atoms and the cell, with the stress corrected for the finite cutoff.", "caveats": ["Holding 4f in the core can leave false steps in formation energy against La and Lu, which keep it in the valence. We haven't measured them in optB86b-vdW. A frozen 4f shell overstates the lanthanides' contraction. In our r²SCAN tests against measured cells, insulators' volumes were typically 2% too large with Pr or Nd and 1 to 2% too small with Dy to Tm, against 0.5% too large with Y, La or Lu.", "This functional's exchange is a GGA's, which makes a magnetic insulator's gap far too narrow, or closes it. In our test rev-vdW-DF2 gave NiCl₂ 1.0 eV, where HSE06 gave 4.2.", "Our PAW files hold the 4f electrons of Ho in the core, as those of a trivalent ion, so its 4f moments and levels are left out unless a method treats that shell by name."]}, "notes": ["Ho is calculated as trivalent, with its 4f electrons held in the core, so their moment and levels are left out.", "Holding 4f in the core can leave false steps in formation energy against La and Lu, which keep it in the valence. We haven't measured them in optB86b-vdW. A frozen 4f shell overstates the lanthanides' contraction. In our r²SCAN tests against measured cells, insulators' volumes were typically 2% too large with Pr or Nd and 1 to 2% too small with Dy to Tm, against 0.5% too large with Y, La or Lu.", "This functional's exchange is a GGA's, which makes a magnetic insulator's gap far too narrow, or closes it. In our test rev-vdW-DF2 gave NiCl₂ 1.0 eV, where HSE06 gave 4.2."], "values": {"volume_Å3_per_atom": 12.18, "density_g_per_cm3": 7.3, "formation_energy_eV_per_atom": -2.869, "band_gap_eV": 0.6, "least_direct_gap_eV": 0.6, "magnetic_order_without_4f_moments": "antiferromagnetic", "net_spin_moment_without_4f_moments_μB_per_formula_unit": 0.0, "largest_atomic_spin_moment_without_4f_moments_μB": 3.04}, "structure": {"cell": {"a": 6.068, "c": 11.46}, "sites": [["Ho", "2a", 0, 0, 0], ["Ho", "4b", "1/3", "2/3", 0.0483], ["Mn", "6c", 0.3338, 0, 0.2778], ["O", "2a", 0, 0, 0.3006], ["O", "4b", "1/3", "2/3", 0.2582], ["O", "6c", 0.3035, 0, 0.1149], ["O", "6c", 0.3622, 0, 0.4405]], "relaxed_in": "optB86b-vdW", "starting_structure": "a measured one from the Crystallography Open Database", "before_relaxation": {"space_group": "P6_3cm", "cell": {"a": 6.141, "c": 11.412}, "sites": [["Ho", "2a", 0, 0, 0], ["Ho", "4b", "1/3", "2/3", 0.0425], ["Mn", "6c", 0.3224, 0, 0.2731], ["O", "2a", 0, 0, 0.2968], ["O", "4b", "1/3", "2/3", 0.2561], ["O", "6c", 0.3054, 0, 0.1131], ["O", "6c", 0.3567, 0, 0.4405]]}}, "measured": ["Measured at an unlisted temperature: a = 6.141 Å and c = 11.412 Å (Muñoz et al., Chemistry of Materials 13, 1497, 2001; COD 4002323). The relaxed volume is 1.9% smaller. In the measured cell, the relaxed fractional coordinates put every atom within 0.08 Å of its measured place."], "notes_on_the_results": {"notes": ["Relaxed HoMnO₃: space group P6_3cm, 30 atoms in the primitive cell, 12.18 Å³ per atom, 7.30 g/cm³", "Neighbours: Ho1 and Ho2 have 7 O at 2.25 to 2.41 Å. Mn has 5 O at 1.87 to 2.04 Å [MnO₅ trigonal bipyramid]. O1 and O2 have 3 Mn at 2.03 to 2.04 Å and 1 Ho at 2.29 to 2.41 Å. O3 and O4 have 1 Mn at 1.87 to 1.88 Å and 3 Ho at 2.25 to 2.30 Å. The shortest Ho–Mn distance is 3.25 Å, Mn–Mn 3.50 Å and Ho–Ho 3.50 Å.", "Formation energy: −2.869 eV per atom, from hcp Ho (space group P6_3/mmc), antiferromagnetic γ-Mn (space group I4/mmm, not its usual form) and O₂ molecules.", "Magnetism: undecided, since the lowest states are too close to rank with confidence. One has a net moment of 1.3 μB per formula unit, and the results here are for another, which is antiferromagnetic, with no net moment. Spins are opposed in 2/3 of the Mn–Mn pairs at 3.50 Å. The moments within atomic spheres, whose radii are about 0.4 of each atom's shortest bond and so grow with it, are Mn ±3.04 and ±2.93; O4 ±0.03 μB. Ho's 4f moment is left out, since its 4f electrons are held in the core.", "This is the lowest state found from 11 collinear starts. On the structure relaxed from parallel spins, rougher runs with fewer k-points give the states these energies in meV per Mn, by the share of Mn–Mn pairs that are opposed: this order (2/3 at 3.53 Å and 5/9 at 6.06 Å), −69; 2/3 at 3.53 Å and 4/9 at 6.06 Å, −69; 2/3 at 3.53 Å and 2/3 at 6.06 Å, −64; 4/9 at 3.53 Å and 7/9 at 6.06 Å, −42; parallel, 0. With each relaxed and with the full k-points, this state lies 75 meV per Mn below parallel spins. The list leaves out further states, from −36 up. In the list, the state at 0 is a metal.", "Band gap (optB86b-vdW): 0.60 eV, direct, at Γ. The valence bands are as high at a point near k = (0.3, 0, 0.45), to within 0.01 eV. Here k is in the reciprocal axes of the conventional cell."]}, "run_times": {"this_calculation": ["The learned potential PET-OMat, first guess at the structure, which DFT may not use (30 atoms): 8 s on 4 vCPUs (AMD EPYC).", "VASP, optB86b-vdW single point, 19 runs (spin-polarised): from 1.8 min (30 atoms, 75 k-points, light settings) to 47 min (60 atoms, 54 k-points, light settings) on 32 vCPUs, summing to 4.3 h.", "The learned potential PET-OMat, finite-difference Hessian to precondition DFT's relaxation, 4 runs: from 14 s (30 atoms) to 18 s (60 atoms) on 4 vCPUs (AMD EPYC), summing to 64 s.", "VASP, optB86b-vdW relaxation, 4 runs (spin-polarised): from 13 min (30 atoms, 75 k-points, 3 steps) to 71 min (60 atoms, 16 k-points, 5 steps) on 32 vCPUs, summing to 2.1 h.", "VASP, optB86b-vdW single point with band energies (30 atoms, 108 k-points, bands at 246 k-points, spin-polarised): 76 min on 32 vCPUs (AMD EPYC).", "Together these used 245 vCPU-hours."]}}